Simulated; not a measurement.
{"formula": "Mn3C2", "space_group": "Pnma", "property": "relaxed structure and formation energy", "method": {"name": "r²SCAN", "program": "dft", "known_error": "On magnetic metals in our tests, it missed measured formation enthalpies by 0.08 eV per atom and volumes by 2% on average. Its competing phases and elements may have used any of our builds. Put on one zero, their energies agreed within 0.13 meV per atom in nine of ten, but about one magnetic run in fifty ended in another state."}, "notes": ["A learned potential took the relaxation's first steps, and DFT finished it. No distortion of lower symmetry was looked for, except any that an order of spins or orbitals brings, so the crystal may be unstable against one.", "The hull is built from a list of measured and predicted phases of these elements, in the same method. Most of those were relaxed by a learned potential and then loosely by DFT, which in a few left the potential's cell as it was.", "In our tests the cohesive energies of 22 transition metals missed by 0.4 eV per atom on average, and a compound carries its elements' errors in proportion.", "The states at the Fermi level are averaged over about 0.1 eV.", "A label such as Mn1 counts that element's sites, in the structure's order.", "A non-collinear magnetic order, of which none was calculated, may be lower.", "r²SCAN can give a metal moments that are too large, or that the real one lacks, and can choose the wrong order."], "caution": "Some of these results are doubtful; see the notes after them.", "values": {"formation_energy_eV_per_atom": 0.017, "energy_above_hull_meV_per_atom": 86, "cohesive_energy_eV_per_atom": 4.97, "band_gap_eV": 0.0, "states_at_fermi_level_per_eV_per_atom": 0.46, "unenhanced_sommerfeld_coefficient_mJ_per_K2_per_mol_of_atoms": 1.08, "density_g_per_cm3": 6.85, "volume_Å3_per_atom": 9.16, "magnetic_order": "antiferromagnetic", "kind_of_order_is_decided_in_this_method": false, "net_moment_μB_per_formula_unit": 0.0, "dimensions_of_bonding": 3, "is_polar": false, "nearest_neighbours_Å": {"Mn–C": 2.01}, "neighbours": {"Mn1": "4 C (2 at 2.02, 1 at 2.14 and 1 at 2.37 Å) and 11 Mn at 2.66 to 2.84 Å [1 more C at 2.83 Å]", "Mn2": "5 C (2 at 2.06, 2 at 2.08 and 1 at 2.11 Å) and 10 Mn at 2.47 to 2.90 Å", "Mn3": "5 C (2 at 2.01, 1 at 2.13 and 2 at 2.15 Å) and 9 Mn at 2.47 to 2.84 Å", "C1": "7 Mn at 2.06 to 2.15 Å", "C2": "7 Mn at 2.01 to 2.37 Å"}, "lowest_mixture_of_other_formulas": [{"formula": "Mn2C", "space_group": "Pnnm", "share_of_atoms": 0.9, "formation_energy_eV_per_atom": -0.077, "structure_is_by_analogy": true}, {"formula": "C", "share_of_atoms": 0.1}], "energy_above_that_mixture_meV_per_atom": 86}, "structure": {"cell": {"a": 5.724, "b": 2.84, "c": 11.264}, "sites": [["Mn", "4c", 0.0379, 0.25, 0.0979], ["Mn", "4c", 0.1656, 0.25, 0.7286], ["Mn", "4c", 0.3648, 0.25, 0.9281], ["C", "4c", 0.0993, 0.25, 0.2856], ["C", "4c", 0.2337, 0.25, 0.5445]], "relaxed_in": "r²SCAN", "before_relaxation": {"source": "a guess, made by putting other elements into another crystal's structure, and relaxing or resizing it with learned potentials", "space_group": "Pnma", "cell": {"a": 5.607, "b": 2.851, "c": 11.32}, "sites": [["Mn", "4c", 0.0325, 0.25, 0.1021], ["Mn", "4c", 0.1654, 0.25, 0.7269], ["Mn", "4c", 0.3669, 0.25, 0.9297], ["C", "4c", 0.1061, 0.25, 0.2895], ["C", "4c", 0.2364, 0.25, 0.5454]]}}, "notes_on_the_results": {"notes": ["Through its 4 C, Mn1 shares edges with 5 Mn, and corners with 14 Mn (Mn–C–Mn 76 to 150°). Through its 5 C, Mn2 shares a face with 1 Mn, edges with 7 Mn, and corners with 13 Mn (Mn–C–Mn 79 to 157°). Through its 5 C, Mn3 shares a face with 1 Mn, edges with 6 Mn, and corners with 15 Mn (Mn–C–Mn 76 to 150°).", "The formation energy is relative to antiferromagnetic δ-Mn (lower in r²SCAN than its usual form) and graphite.", "Another structure of this formula, one built by analogy with a form of Cr₃C₂, in space group Cmcm, lies 11 meV per atom above the crystal.", "The relaxed crystal is itself among the listed phases, one built by analogy with a form of Cr₃C₂.", "The magnetic order is undecided, since the lowest states are too close to rank with confidence.", "In its magnetic order, a distortion strains the crystal by up to 0.5% and shifts atoms by up to 0.02 Å, which is averaged out in the structure that is given."]}, "run_times": {"relaxation_and_ground_state": ["The learned potential PET-OMat, first guess at the structure, which DFT may not use (20 atoms): 10 s on 4 vCPUs (AMD EPYC).", "r²SCAN single point, 2 runs (20 atoms): 18 s (56 k-points, spin-polarised) and 20 s (252 k-points, light settings) on 4 vCPUs (AMD EPYC).", "r²SCAN single point, 80 runs (spin-polarised): from 12 s (20 atoms, 252 k-points, light settings) to 62 s (20 atoms, 540 k-points) on 16 vCPUs (AMD EPYC), summing to 30 min.", "r²SCAN relaxation, 11 runs (spin-polarised): from 25 s (20 atoms, 240 k-points, 4 steps) to 89 s (20 atoms, 240 k-points, 8 steps) on 16 vCPUs (AMD EPYC), summing to 10 min.", "r²SCAN single point with band energies (20 atoms, 540 k-points, bands at 328 k-points, spin-polarised): 1.9 min on 16 vCPUs (AMD EPYC).", "Together these used 11 vCPU-hours."]}}